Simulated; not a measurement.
{"formula": "Sr4PbCl10", "space_group": "I4/m", "property": "refractive index and optical absorption", "method": {"name": "r²SCAN with spin–orbit coupling, by independent particles, with the shift that would give HSE06's gap without the coupling, and without excitons, local fields or phonons", "program": "dft", "known_error": "In our tests it missed 15 measured gaps of compounds of Tl, Pb or Bi by 0.4 eV on average, mostly too low, and eight refractive indices were 4% too high."}, "notes": ["Each transition is smeared by 0.1 eV, which limits how well an onset is placed.", "In our tests on five halides of Tl or Pb, HSE06's gap with the coupling was 0.4 to 1.0 eV narrower than the measured one.", "The remaining notes are on the crystal's structure and ground state.", "Without spin–orbit coupling, the gap in r²SCAN+rVV10 of a halide of Tl or Pb is typically about 10% too narrow.", "With spin–orbit coupling a gap in r²SCAN+rVV10 is usually too narrow, so it needn't be nearer the real one than the gap without."], "structure": {"cell": {"a": 10.991, "c": 6.952}, "sites": [["Sr", "8h", 0.2, 0.4002, 0], ["Pb", "2a", 0, 0, 0], ["Cl", "4d", 0, 0.5, 0.25], ["Cl", "16i", 0.1002, 0.2002, 0.2502]], "relaxed_in": "r²SCAN+rVV10", "starting_structure": "a guess, made by putting other elements into another crystal's structure, and relaxing or resizing it with learned potentials"}, "values": {"refractive_index_at_long_wavelengths": 1.8, "electronic_permittivity": 3.23, "refractive_index_at_589_nm": 1.83, "birefringence_at_long_wavelengths": 0.001, "birefringence_at_589_nm": 0.001, "abbe_number": 31, "onset_of_direct_absorption_at_1_per_μm_eV": 4.88, "onset_above_band_gap_eV": 0.16, "onset_of_direct_absorption_at_10_per_μm_eV": 4.88, "direct_absorption_at_589_nm_per_μm": 0, "efficiency_of_an_ideal_solar_cell_0.5_μm_thick_by_direct_absorption_percent": 0.0}, "ground_state": {"method": "r²SCAN+rVV10", "program": "dft", "energy_above_hull_meV_per_atom": 13, "magnetic_order": "none"}, "notes_on_the_results": {"notes": ["Every transition is moved up by 0.63 eV, which without the coupling would make the least direct gap 5.86 eV, as in HSE06. The coupling narrows r²SCAN's least direct gap by 0.98 eV, to 4.24 eV, which the shift makes 4.88 eV. It narrows r²SCAN's band gap by 1.00 eV, and the same change turns the 5.72 eV in HSE06 into 4.71 eV.", "Up to 12 eV, the mean ε₂, smoothed by 0.1 eV, has peaks of 2.6 at 5.1 eV, 3.4 at 6.7 eV, 5.2 at 9.1 eV and 3.8 at 11.0 eV.", "Without the coupling, by the same functional and shift, absorption would reach 1 per μm at 5.86 eV, which is 0.14 eV above its band gap of 5.72 eV; the index at 589 nm would be 1.82; the Abbe number would be 35.2; a film's efficiency would be 0.0%."]}, "run_times": {"this_property": ["r²SCAN single point, 2 runs (15 atoms): 12 s (32 k-points) and 20 s (96 k-points) on 4 vCPUs (Intel Xeon).", "r²SCAN single point with band energies, 2 runs (15 atoms, 32 k-points): 6 s (bands at 37 k-points) and 6 s (bands at 34 k-points) on 16 vCPUs (AMD EPYC).", "HSE06 single point with band energies (15 atoms, 3×3×3 k-mesh, bands at 6 k-points): 31 s on 16 vCPUs (Intel Xeon).", "r²SCAN+SOC single point with band energies (15 atoms, 32 k-points, with a search for the band edges over many further k-points): 8 s on 16 vCPUs (AMD EPYC).", "r²SCAN+SOC single point with independent-particle optics (15 atoms, 45 k-points, 1,215-point k-mesh for the optics, 314 bands): 5.2 min on 16 vCPUs (AMD EPYC).", "r²SCAN single point with independent-particle optics (15 atoms, 45 k-points, 1,215-point k-mesh for the optics, 157 bands): 51 s on 16 vCPUs (Intel Xeon).", "r²SCAN single point with independent-particle optics (15 atoms, 45 k-points, 157 bands, k·p interpolation between the k-points): 88 s on 4 vCPUs (Intel Xeon).", "Together these used 2.0 vCPU-hours."]}}